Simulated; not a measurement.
{"formula": "ScPtSn", "space_group": "P-62m", "property": "electric field gradients and quadrupole couplings", "method": {"name": "r²SCAN", "program": "dft", "known_error": "In our tests on 74 crystals, 83 quadrupole couplings of various elements lay typically 10% from the measured ones, and within 25% four times in five, though small ones can be far off."}, "notes": ["The gradients are for atoms at rest. Vzz is the tensor's principal value of largest size. A coupling is the size of eQVzz/h, for the isotope's tabulated quadrupole moment Q (Stone, IAEA, INDC(NDS)-0833, 2021). A site's number counts its element's sites in the structure's order.", "Spin–orbit coupling is left out, which can move the gradients at and beside Pt and Sn. In our tests it moved some heavy elements' by next to nothing, and Bi's in Bi₂Se₃ by over half.", "The remaining notes are on the crystal's structure and ground state.", "A real form can lie above another if it is made at high pressure or temperature. DFT can also misrank two forms, as r²SCAN puts rutile above anatase, and hcp Co above bcc."], "caution": "Some of these results are doubtful; see the notes after them.", "structure": {"cell": {"a": 7.382, "c": 3.723}, "sites": [["Sc", "3f", 0.3954, 0, 0], ["Pt", "1a", 0, 0, 0], ["Pt", "2d", "1/3", "2/3", 0.5], ["Sn", "3g", 0.7296, 0, 0.5]], "relaxed_in": "r²SCAN", "starting_structure": "a calculated one from the Materials Project"}, "values": {"sites": {"Sc": {"Vzz_1e21_V_per_m2": -1.62, "asymmetry": 0.38, "Vzz_axis": "at right angles to c", "isotope": "45Sc", "quadrupole_coupling_size_MHz": 8.59, "highest_NQR_line_MHz": 1.81}, "Pt1": {"Vzz_1e21_V_per_m2": null}, "Pt2": {"Vzz_1e21_V_per_m2": null}, "Sn": {"Vzz_1e21_V_per_m2": -8.12, "asymmetry": 0.54}}}, "ground_state": {"method": "r²SCAN", "program": "dft", "energy_above_hull_meV_per_atom": 36, "magnetic_order": "none"}, "notes_on_the_results": {"notes": ["In 10²¹ V/m², Vzz comes out as +15.3 (asymmetry 0.00) at Pt1 and +24.1 (asymmetry 0.00) at Pt2. That isn't given as a value, since it's what is left of large parts that cancel, on which our codes have disagreed.", "At Sn, a coarser mesh of k-points may change the gradient by up to a quarter, or by 0.04 × 10²¹ V/m² where it is small.", "The remaining notes are on the crystal's structure and ground state.", "The crystal lies 36 meV per atom above another structure of this formula, one from OQMD in space group F-43m."]}, "run_times": {"this_property": ["r²SCAN single point with electric field gradients (9 atoms, 2,662 k-points): 26 s on 16 vCPUs (AMD EPYC).", "r²SCAN single point with electric field gradients (9 atoms, 1,377 k-points): 19 s on 4 vCPUs (AMD EPYC).", "Together these used 8.2 vCPU-minutes."]}}